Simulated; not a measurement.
{"formula": "Sc3Ni8Cu", "space_group": "R3m", "property": "optical response and colour of a metal", "method": {"name": "r²SCAN", "program": "dft", "known_error": "In our tests on 21 metals, its reflectance near 633 nm missed the measured one by 4 percentage points in the median, but by 19 to 28 in copper, TiN and AuAl₂, and in an earlier test by 38 in VN."}, "notes": ["The spectrum is that of independent particles, without local fields or spin–orbit coupling. The free electrons' damping isn't calculated, but taken as 0.1 eV. The transitions between bands are smeared by 0.1 eV, and their lifetimes, which would smooth peaks and dips, are left out.", "A reflectance is a flat surface's at normal incidence, and the colour is that of its mirror reflection in daylight. They and ε are means over polarisations. The film is free-standing and has that mean ε, and the sunlight is AM1.5G. The sphere is far smaller than the wavelength, and a value for a range is a mean over photon energy.", "The lowest plasmon is taken as the first energy at which ε₁ rises through zero with an ε₂ under 2, or under 5 if that zero is sharp. The strongest peak of energy loss can lie far higher. Over 8 eV ε₁ often grazes zero, so the plasmon can be many eV wide, and another zero could have counted. Its energy hasn't been tested against measurement."], "values": {"unscreened_plasma_energy_of_free_electrons_eV": 3.31, "polarisation_of_plasmon_and_onset": "none, as they are those of the mean ε", "lowest_plasmon_eV": 10.07, "interband_onset_eV": null, "reflectance_percent": {"450 nm": 56, "550 nm": 60, "633 nm": 66, "650 nm": 67}, "permittivity_at_633_nm": {"ε1": -11, "ε2": 21}, "interband_ε2": {"0.5 eV": 100, "0.75 eV": 73, "1 eV": 41, "1.25 eV": 39, "1.5 eV": 36, "2 eV": 20, "3 eV": 12, "5 eV": 8.2}, "plasmonic_quality_−ε1/ε2_at_633_nm": 0.51, "colour_CIELAB": {"L*": 82, "a*": 2, "b*": 5, "C*": 6}, "sunlight_absorbed_by_an_opaque_piece_percent": 36, "daylight_through_a_10_nm_film_percent": 24, "width_of_hyperbolic_range_eV": 0.0, "absorption_of_a_small_sphere_in_water_um2_per_um3": {"400 to 700 nm": 17, "700 to 1350 nm": 3.9}, "mean_interband_ε2_from_800_to_2500_nm": 54}, "structure": {"cell": {"a": 4.77, "c": 23.455}, "sites": [["Sc", "3a", 0, 0, 0], ["Sc", "3a", 0, 0, 0.1302], ["Sc", "3a", 0, 0, 0.5164], ["Ni", "3a", 0, 0, 0.3189], ["Ni", "3a", 0, 0, 0.8189], ["Ni", "9b", 0.1675, 0.8325, 0.402], ["Ni", "9b", 0.1681, 0.8319, 0.9027], ["Cu", "3a", 0, 0, 0.6355]], "relaxed_in": "r²SCAN", "starting_structure": "a calculated one from the Alexandria database"}, "ground_state": {"method": "r²SCAN", "program": "dft", "energy_above_hull_meV_per_atom": 0, "magnetic_order": "none"}, "notes_on_the_results": {"notes": ["With the transitions between bands, the lowest plasmon lies at 10.07 eV, where the mean ε₁ rises through zero and ε₂, with the free electrons' part, is 1.7.", "The mean ε₂ of the transitions between bands is already over 1 at 0.3 eV, the lowest energy that is looked at, so no onset is given. A clear window, in which it stays under 1 just above the plasmon, is looked for only where the plasmon lies under 5 eV.", "The absorption of a small sphere of it in water has no strong, clear peak between 0.5 and 5 eV, but rises to 65 μm² per μm³ by 5 eV. The sphere's plasmon needs ε₁ near −3.5 and a small ε₂."]}, "run_times": {"this_property": ["r²SCAN single point with independent-particle optics (12 atoms, 500 k-points, 203 bands, k·p interpolation between the k-points): 3.3 min on 4 vCPUs (AMD EPYC)."]}}